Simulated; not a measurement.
{"formula": "Mg2SiO4", "space_group": "Imma", "property": "phonon spectrum", "method": {"name": "harmonic phonons by finite displacements in r²SCAN", "program": "The DFT code for the forces and phonopy 4.13 for the interpolation, with our own scripts for the force constants and sums", "known_error": "In our tests of r²SCAN on insulators without moments, the highest optical frequency at Γ, without any longitudinal shift, was typically 1.3% from the measured one (91 crystals) and the entropy at 298 K 1.2% (62), with nine in ten within about 6 and 4%, but one soft polar mode was 30% too low."}, "notes": ["The force constants are from frozen waves at 5 distinct wavevectors, on a superlattice that is at least 11 Å across.", "The LO–TO splitting is from Born charges and ε∞ found by perturbation theory with r²SCAN.", "The optical frequencies at Γ are without the shift of the longitudinal modes.", "The sums over the modes are given whether or not the crystal survives to each temperature, and leave out anharmonicity and thermal expansion.", "An instability between the calculated wavevectors could be missed, as could a weak one to a uniform strain.", "The Debye temperature is that of a Debye spectrum with the same mean frequency, and can lie far from the usual one, which rests on the sound waves.", "The dispersion's lines are in the reciprocal axes of the conventional cell, and run from Γ up to the wave that doubles the primitive cell. A point with * is interpolated, which is least sure for the lowest branches, and can make a real mode imaginary. At ζ = 0 the longitudinal modes have their shift for that direction.", "Wavevectors q are in the reciprocal axes of the conventional cell. After ≡ comes the shortest equivalent one.", "The remaining notes are on the crystal's structure and ground state.", "The measured crystal that matches it was made under high pressure, and may be only metastable at normal pressure.", "A real form can lie above another if it is made at high pressure or temperature. DFT can also misrank two forms, as r²SCAN puts rutile above anatase, and hcp Co above bcc.", "The gap in r²SCAN is typically 20 to 30% too narrow, by our tests."], "values": {"has_imaginary_modes": false, "highest_frequency_cm-1": 1042, "optical_frequencies_at_gamma_cm-1": [191, 206, 212, 216, 225, 234, 258, 261, 265, 266, 276, 279, 280, 288, 289, 293, 296, 296, 300, 316, 327, 329, 342, 346, 354, 358, 359, 360, 362, 369, 371, 372, 374, 389, 392, 401, 404, 407, 418, 425, 427, 429, 450, 455, 456, 462, 463, 469, 487, 492, 493, 501, 516, 524, 528, 543, 551, 555, 559, 581, 581, 587, 595, 615, 619, 699, 720, 781, 788, 836, 839, 874, 886, 888, 906, 908, 909, 910, 916, 931, 945], "highest_longitudinal_frequency_at_gamma_cm-1": 1042, "frequencies_at_zone_boundary_cm-1": {"q = (0, 1/2, 1/2)": [133, 134, 135, 136, 192, 210, 210, 214, 221, 228, 235, 239, 269, 270, 273, 273, 276, 286, 291, 313, 316, 322, 326, 335, 335, 338, 346, 349, 351, 364, 365, 366, 371, 377, 377, 381, 389, 396, 397, 405, 408, 409, 418, 433, 444, 449, 457, 461, 475, 477, 481, 492, 497, 505, 512, 518, 527, 530, 537, 538, 557, 560, 561, 595, 612, 615, 620, 626, 711, 711, 789, 812, 834, 845, 864, 893, 897, 905, 908, 911, 914, 922, 940, 1010], "q = (0, 0, 1) ≡ (0, 1, 0)": [147, 152, 155, 173, 187, 190, 191, 201, 204, 252, 253, 254, 262, 265, 276, 285, 287, 291, 292, 307, 310, 314, 320, 322, 324, 337, 337, 338, 342, 352, 352, 364, 368, 376, 378, 379, 379, 392, 403, 411, 416, 424, 424, 427, 434, 442, 453, 458, 460, 484, 504, 505, 510, 521, 524, 527, 531, 534, 537, 538, 544, 552, 555, 593, 598, 611, 615, 615, 701, 725, 783, 836, 842, 858, 863, 888, 897, 897, 899, 914, 920, 923, 960, 989], "q = (1/2, 0, 1/2)": [172, 180, 182, 183, 211, 220, 230, 234, 234, 238, 250, 252, 255, 265, 268, 285, 291, 293, 295, 309, 315, 328, 330, 332, 334, 346, 348, 348, 357, 359, 368, 370, 371, 385, 387, 389, 392, 399, 400, 403, 412, 415, 416, 417, 437, 452, 456, 457, 458, 462, 477, 490, 492, 494, 499, 524, 527, 531, 537, 544, 549, 552, 564, 567, 592, 613, 615, 640, 693, 735, 777, 793, 830, 841, 876, 879, 883, 891, 892, 897, 925, 961, 979, 1025], "q = (1/2, 1/2, 0)": [174, 174, 186, 186, 227, 227, 230, 230, 249, 249, 251, 251, 270, 270, 281, 281, 291, 291, 298, 298, 304, 304, 315, 315, 327, 327, 340, 340, 361, 361, 368, 368, 382, 382, 388, 388, 403, 403, 414, 414, 416, 416, 431, 431, 441, 441, 448, 448, 466, 466, 484, 484, 491, 491, 512, 512, 522, 522, 542, 542, 555, 555, 568, 568, 600, 600, 619, 619, 712, 712, 787, 787, 836, 836, 877, 877, 879, 879, 908, 908, 940, 940, 1006, 1006]}, "dispersion_cm-1": {"(ζ, 0, 0)": {"ζ = 0": [0, 0, 0, 192, 206, 212, 216, 225, 234, 258, 265, 265, 266, 276, 279, 280, 288, 289, 293, 296, 296, 300, 316, 329, 331, 342, 346, 354, 358, 360, 362, 369, 371, 371, 372, 374, 389, 391, 401, 404, 418, 425, 427, 429, 450, 452, 455, 456, 462, 463, 469, 492, 493, 498, 501, 516, 524, 541, 551, 555, 559, 581, 581, 587, 595, 612, 615, 619, 699, 720, 781, 788, 836, 839, 874, 886, 888, 906, 908, 909, 916, 931, 945, 1042], "ζ = 1/2*": [152, 166, 191, 202, 203, 229, 231, 235, 244, 246, 253, 260, 261, 267, 270, 291, 295, 296, 300, 306, 306, 309, 311, 329, 332, 334, 342, 343, 351, 357, 357, 367, 382, 386, 392, 392, 393, 404, 406, 409, 416, 417, 428, 429, 443, 445, 446, 448, 454, 461, 477, 493, 498, 502, 514, 518, 522, 528, 532, 550, 553, 555, 557, 567, 589, 607, 614, 627, 695, 735, 778, 791, 828, 842, 873, 876, 881, 884, 901, 913, 925, 966, 977, 1023], "ζ = 1": [147, 152, 155, 173, 187, 190, 191, 201, 204, 252, 253, 254, 262, 265, 276, 285, 287, 291, 292, 307, 310, 314, 320, 322, 324, 337, 337, 338, 342, 352, 352, 364, 368, 376, 378, 379, 379, 392, 403, 411, 416, 424, 424, 427, 434, 442, 453, 458, 460, 484, 504, 505, 510, 521, 524, 527, 531, 534, 537, 538, 544, 552, 555, 593, 598, 611, 615, 615, 701, 725, 783, 836, 842, 858, 863, 888, 897, 897, 899, 914, 920, 923, 960, 989]}, "(0, ζ, 0)": {"ζ = 0": [0, 0, 0, 191, 206, 213, 216, 225, 234, 258, 261, 265, 266, 276, 279, 280, 289, 289, 293, 296, 296, 300, 319, 327, 329, 342, 346, 358, 359, 360, 362, 369, 369, 371, 372, 374, 389, 391, 401, 404, 407, 420, 425, 427, 429, 450, 455, 457, 463, 469, 487, 492, 493, 501, 514, 524, 528, 543, 547, 551, 555, 559, 581, 587, 595, 615, 619, 637, 699, 720, 781, 836, 839, 872, 874, 886, 888, 906, 908, 909, 910, 916, 931, 1003], "ζ = 1/2*": [79, 82, 148, 189, 194, 207, 212, 214, 221, 233, 234, 256, 268, 277, 278, 281, 294, 295, 296, 301, 312, 314, 315, 325, 330, 337, 338, 346, 357, 358, 362, 365, 367, 369, 372, 372, 384, 392, 396, 399, 405, 416, 419, 434, 436, 448, 460, 464, 464, 482, 494, 496, 513, 516, 523, 525, 527, 533, 536, 546, 546, 552, 556, 588, 607, 615, 615, 628, 710, 710, 785, 833, 842, 866, 867, 890, 894, 900, 900, 906, 918, 918, 948, 997], "ζ = 1": [147, 152, 155, 173, 187, 190, 191, 201, 204, 252, 253, 254, 262, 265, 276, 285, 287, 291, 292, 307, 310, 314, 320, 322, 324, 337, 337, 338, 342, 352, 352, 364, 368, 376, 378, 379, 379, 392, 403, 411, 416, 424, 424, 427, 434, 442, 453, 458, 460, 484, 504, 505, 510, 521, 524, 527, 531, 534, 537, 538, 544, 552, 555, 593, 598, 611, 615, 615, 701, 725, 783, 836, 842, 858, 863, 888, 897, 897, 899, 914, 920, 923, 960, 989]}, "(0, 0, ζ)": {"ζ = 0": [0, 0, 0, 191, 206, 212, 216, 225, 234, 258, 261, 266, 267, 276, 279, 280, 288, 289, 293, 296, 298, 300, 316, 327, 329, 346, 354, 355, 358, 359, 362, 369, 370, 371, 374, 389, 391, 401, 404, 404, 407, 418, 427, 429, 431, 450, 455, 456, 462, 463, 487, 492, 493, 501, 516, 524, 528, 543, 545, 551, 555, 559, 581, 581, 587, 615, 619, 633, 709, 720, 781, 788, 836, 839, 874, 886, 888, 908, 909, 910, 916, 931, 945, 1012], "ζ = 1/2*": [106, 115, 171, 171, 174, 181, 193, 194, 211, 239, 254, 262, 269, 273, 275, 276, 278, 284, 293, 309, 316, 318, 325, 336, 339, 340, 347, 348, 352, 354, 360, 370, 376, 377, 383, 387, 388, 392, 396, 399, 406, 416, 424, 431, 453, 457, 459, 460, 461, 462, 470, 493, 505, 508, 515, 521, 526, 533, 533, 546, 550, 560, 562, 594, 605, 611, 615, 632, 703, 725, 782, 810, 833, 849, 863, 892, 902, 905, 905, 907, 917, 923, 946, 1007], "ζ = 1": [147, 152, 155, 173, 187, 190, 191, 201, 204, 252, 253, 254, 262, 265, 276, 285, 287, 291, 292, 307, 310, 314, 320, 322, 324, 337, 337, 338, 342, 352, 352, 364, 368, 376, 378, 379, 379, 392, 403, 411, 416, 424, 424, 427, 434, 442, 453, 458, 460, 484, 504, 505, 510, 521, 524, 527, 531, 534, 537, 538, 544, 552, 555, 593, 598, 611, 615, 615, 701, 725, 783, 836, 842, 858, 863, 888, 897, 897, 899, 914, 920, 923, 960, 989]}}, "density_of_states": {"bin_width_cm-1": 100, "percent_of_modes": [0, 5, 18, 23, 17, 14, 5, 4, 8, 6, 1]}, "mean_frequency_cm-1": 477, "mean_frequency_by_element_cm-1": {"Mg": 350, "Si": 577, "O": 515}, "debye_temperature_of_the_mean_frequency_K": 915, "widest_gap_cm-1": 53, "branch_groups": [{"branches": 68, "range_cm-1": [0, 640], "kinetic_energy_percent": {"O": 55, "Mg": 35, "Si": 10}}, {"branches": 2, "range_cm-1": [693, 735], "kinetic_energy_percent": {"O": 67, "Si": 30}}, {"branches": 14, "range_cm-1": [777, 1042], "kinetic_energy_percent": {"O": 67, "Si": 32}}], "zero_point_energy_meV_per_atom": 88.7, "vibrational_free_energy_meV_per_atom": {"50 K": 89, "100 K": 88, "200 K": 84, "298 K": 75, "600 K": 14, "1000 K": -120}, "vibrational_entropy_J_per_K_mol_atoms": {"50 K": 0.2, "100 K": 1.4, "200 K": 6.6, "298 K": 12.2, "600 K": 25.9, "1000 K": 37.7}, "isochoric_heat_capacity_J_per_K_mol_atoms": {"50 K": 0.5, "100 K": 3.8, "200 K": 11.6, "298 K": 16.4, "600 K": 22.1, "1000 K": 23.8}, "isochoric_specific_heat_at_298_K_J_per_g_K": 0.818, "mean_on_site_force_constant_N_per_m": {"Mg": 196, "Si": 686, "O": 295}, "rms_displacement_along_one_axis_at_298_K_Å": {"Mg": 0.065, "Si": 0.053, "O": 0.064}, "rms_displacement_along_one_axis_at_0_K_Å": {"Mg": 0.048, "Si": 0.038, "O": 0.05}, "rms_displacement_by_axis_at_298_K_Å": {"Mg": {"a": 0.064, "b": 0.063, "c": 0.069}, "Si": {"a": 0.052, "b": 0.052, "c": 0.054}, "O": {"a": 0.064, "b": 0.064, "c": 0.066}}}, "measured": ["The measured standard entropy is 12.34 J/(K·mol of atoms), at 298 K, from heat capacities by thermal relaxation (Akaogi et al., Physics and Chemistry of Minerals, 2007).", "A measured entropy includes any share of the spins and of the conduction electrons, and what expansion adds, which a value at a fixed volume leaves out.", "Measured: Debye temperature 888 K (β-phase, 298 K, from elastic constants, from room-temperature elastic moduli).", "Measured: Debye temperature 888 K (β, from elastic constants, from room-temperature mean sound velocity).", "Measured: heat capacity 116.3 J/(mol K) (wadsleyite (β), 298 K, calorimetry).", "Measured: heat capacity 16.306 J/(K·mol of atoms) (β, powder, 300 K, DSC).", "Measured on Mg2SiO4 (spinel, Fd-3m): highest zone-centre phonon 837 cm⁻¹ (powder, micro-Raman).", "Measured on Mg2SiO4 (Fd-3m): highest zone-centre phonon 834 cm⁻¹ (Raman).", "Measured: standard entropy 86.4 J/(mol K) (wadsleyite, 298 K, calorimetry).", "Measured: standard entropy 86.4 J/(mol K), or 12.3 J/(K·mol of atoms) (wadsleyite, 298 K, calorimetry)."], "structure": {"cell": {"a": 5.7, "b": 11.439, "c": 8.248}, "sites": [["Mg", "4a", 0, 0, 0], ["Mg", "4e", 0, 0.25, 0.0289], ["Mg", "8g", 0.25, 0.6275, 0.25], ["Si", "8h", 0, 0.1198, 0.3831], ["O", "4e", 0, 0.25, 0.2828], ["O", "4e", 0, 0.25, 0.7826], ["O", "8h", 0, 0.0098, 0.2553], ["O", "16j", 0.239, 0.1227, 0.4926]], "relaxed_in": "r²SCAN", "starting_structure": "a measured one from the Crystallography Open Database"}, "ground_state": {"method": "r²SCAN", "program": "dft", "energy_above_hull_meV_per_atom": 38, "magnetic_order": "none"}, "notes_on_the_results": {"notes": ["The zone's boundary is listed only where a wave doubles the cell. The softest mode there has 48% of its kinetic energy on Mg, 38% on O and 14% on Si, and moves the atoms mostly along a.", "The remaining notes are on the crystal's structure and ground state.", "The crystal lies 38 meV per atom above another structure of this formula, a measured one (COD 9014297) in space group Pnma."]}, "run_times": {"this_property": ["r²SCAN single point (28 atoms, 4×4×4 k-mesh): 18 s on 4 vCPUs (AMD EPYC).", "r²SCAN single point, 112 runs: from 9 s (28 atoms, 4×4×4 k-mesh) to 41 s (56 atoms, 32 k-points) on 16 vCPUs (AMD EPYC), summing to 42 min.", "r²SCAN DFPT permittivity and Born charges with their ground state (28 atoms, 32 k-points, further k-points of its own for the field's response): 10 s on 16 vCPUs (AMD EPYC).", "phonopy, phonon spectrum and thermal properties from given force constants (28 atoms): 10 s on 4 vCPUs (AMD EPYC).", "phonopy, phonon density of states from given force constants (28 atoms): 5 s on 4 vCPUs (AMD EPYC).", "phonopy, phonon dispersion from given force constants (28 atoms): 2 s on 4 vCPUs (AMD EPYC).", "Together these used 11 vCPU-hours."]}}